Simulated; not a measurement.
{"formula": "PbTiS3", "space_group": "Pnma", "property": "relaxed structure and formation energy", "method": {"name": "r²SCAN", "program": "dft", "known_error": "On compounds other than oxides and halides in our tests, it missed measured formation enthalpies by 0.06 eV per atom and volumes by 1.6% on average. Its competing phases and elements may have used any of our builds. Put on one zero, their energies agreed within 0.13 meV per atom in nine of ten, but about one magnetic run in fifty ended in another state."}, "notes": ["A learned potential took the relaxation's first steps, and DFT finished it. No distortion of lower symmetry was looked for, except any that an order of spins or orbitals brings, so the crystal may be unstable against one.", "The values with spin–orbit coupling rest on a further run, with no atom moved. All the others leave it out. In our tests on four compounds of Pb, formation energies lay 0.12 eV per atom below measured enthalpies on average without the coupling, and 0.03 below with it.", "The hull is built from a list of measured and predicted phases of these elements, in the same method. Most of those were relaxed by a learned potential and then loosely by DFT, which in a few left the potential's cell as it was.", "In our tests the cohesive energies of 22 transition metals missed by 0.4 eV per atom on average, and a compound carries its elements' errors in proportion.", "Without spin–orbit coupling, which lowers free atoms of Tl, Pb, Bi and Po, the cohesive energy is too high.", "A label such as S1 counts that element's sites, in the structure's order.", "The formation energy is relative to fcc Pb, ω-Ti (lower in r²SCAN than its usual form) and orthorhombic S₈.", "Our list of phases has no other structure of this formula, so none was compared."], "caution": "Some of these results are doubtful; see the notes after them.", "structure": {"cell": {"a": 8.857, "b": 3.634, "c": 13.735}, "sites": [["Pb", "4c", 0.0185, 0.25, 0.173], ["Ti", "4c", 0.1608, 0.25, 0.5492], ["S", "4c", 0.0125, 0.25, 0.3987], ["S", "4c", 0.1778, 0.25, 0.9909], ["S", "4c", 0.2594, 0.25, 0.7108]], "relaxed_in": "r²SCAN", "before_relaxation": {"source": "a calculated one from the Alexandria database", "space_group": "Pnma", "cell": {"a": 8.871, "b": 3.642, "c": 13.802}, "sites": [["Pb", "4c", 0.0194, 0.25, 0.1722], ["Ti", "4c", 0.1601, 0.25, 0.5481], ["S", "4c", 0.0121, 0.25, 0.3988], ["S", "4c", 0.1777, 0.25, 0.9898], ["S", "4c", 0.2566, 0.25, 0.7103]]}}, "values": {"formation_energy_eV_per_atom": -1.151, "energy_above_hull_meV_per_atom": 14, "cohesive_energy_eV_per_atom": 4.42, "band_gap_eV": 0.75, "gap_is_direct": true, "least_direct_gap_eV": 0.75, "density_g_per_cm3": 5.28, "volume_Å3_per_atom": 22.1, "magnetic_order": "none", "formation_energy_with_spin_orbit_eV_per_atom": -1.105, "band_gap_with_spin_orbit_eV": 0.74, "least_direct_gap_with_spin_orbit_eV": 0.74, "dimensions_of_bonding": 3, "is_polar": false, "nearest_neighbours_Å": {"Ti–S": 2.39, "Pb–S": 2.73}, "neighbours": {"Pb": "8 S at 2.73 to 3.45 Å", "Ti": "6 S (1 at 2.39, 3 at 2.45 and 2 at 2.48 Å) [TiS₆ octahedron, angles 85 to 96°]", "S1": "3 Ti (1 at 2.45 and 2 at 2.48 Å) and 1 Pb at 3.10 Å", "S2": "2 Ti at 2.45 Å (96° apart) and 3 Pb (1 at 2.87 and 2 at 3.38 Å)", "S3": "1 Ti at 2.39 Å and 2 Pb at 2.73 Å"}, "shortest_distances_of_other_pairs_Å": {"Pb–Pb": 3.63, "Ti–Ti": 3.63, "Pb–Ti": 3.78}, "lowest_mixture_of_other_formulas": [{"formula": "TiS2", "space_group": "P-3m1", "share_of_atoms": 0.6, "formation_energy_eV_per_atom": -1.498, "structure_is_from": "the Materials Project"}, {"formula": "PbS", "space_group": "Fm-3m", "share_of_atoms": 0.4, "formation_energy_eV_per_atom": -0.666, "structure_is_from": "the Materials Project"}], "energy_above_that_mixture_meV_per_atom": 14}, "measured": ["Measured on PbTiS3 (tetragonal): density 5.6 g/cm³ (experimental density).", "Measured on PbTiS3 (tetragonal): density 5.74 g/cm³ (calculated from X-ray cell)."], "notes_on_the_results": {"notes": ["Through its 8 S, Pb shares faces with 2 Pb, edges with 4 Pb and 5 Ti, and corners with 4 Pb and 3 Ti. Through its 6 S, Ti shares edges with 5 Pb and 4 Ti, and corners with 3 Pb.", "The relaxed crystal is itself among the listed phases, one built by analogy.", "No moments survive from a start with parallel spins.", "The band gap is direct, at a point near k = (0.17, 0, 0). Here k is in the reciprocal axes of the conventional cell.", "Spin–orbit coupling changes the gap by at most a third, and on average narrows the direct gaps by under a third of the least one, so the bands are taken not to be inverted by it.", "Spin–orbit coupling narrows the gap in r²SCAN little, if at all. In our tests on such compounds of Pb, Bi or Po, that gap was typically 20 to 30% narrower than HSE06's, which may itself be too wide."]}, "run_times": {"relaxation_and_ground_state": ["The learned potential PET-MAD, first guess at the structure, which DFT may not use (20 atoms): 16 s on 4 vCPUs (Intel Xeon).", "r²SCAN single point, 2 runs (20 atoms): 8 s (36 k-points) and 15 s (20 k-points, spin-polarised) on 4 vCPUs (Intel Xeon).", "r²SCAN single point (20 atoms, 128 k-points): 11 s on 16 vCPUs (Intel Xeon).", "r²SCAN relaxation, 2 runs (20 atoms): 10 s (84 k-points, 2 steps) and 21 s (48 k-points, 9 steps) on 16 vCPUs (Intel Xeon).", "r²SCAN single point with band energies (20 atoms, 60 k-points, bands at 88 k-points): 14 s on 16 vCPUs (Intel Xeon).", "r²SCAN single point with band energies (20 atoms, 60 k-points, bands at 9 k-points): 13 s on 4 vCPUs (Intel Xeon).", "r²SCAN+SOC single point with band energies, 2 runs (20 atoms, 36 k-points): 13 s (with a search for the band edges over many further k-points) and 16 s (bands at 13 k-points) on 16 vCPUs.", "Together these used 26 vCPU-minutes."]}}